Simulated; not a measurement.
{"formula": "RbCd(CO3)F", "space_group": "P-6m2", "property": "Bader charges", "method": {"name": "r²SCAN, with Bader's analysis of the density", "program": "our DFT code", "known_error": "In our tests on over 100 crystals, our DFT code's and VASP's mean charges of an element differed by 0.01 e in the median, and by about 0.3 e at most, in perchlorates, where our DFT code's match a calculation with all the electrons."}, "notes": ["A Bader charge is not an oxidation state: in a salt it's usually smaller, and in an alloy it also counts how the atoms share the space.", "Our own script averages the atoms' charges, and gives any maximum of the density on a bond between two like atoms of a non-metal or metalloid to those atoms.", "The remaining notes are on the crystal's structure and ground state.", "The gap of an oxide of Zn, Cd, In or tetravalent Sn in r²SCAN is often half the real one."], "caution": "The crystal's structure or ground state is in some doubt; see the notes after the results.", "values": {"mean_charges_e": {"Rb": 0.89, "Cd": 1.44, "C": 2.35, "O": -1.29, "F": -0.8}, "mean_basin_volumes_Å3": {"Rb": 22.8, "Cd": 14.9, "C": 3.4, "O": 14.2, "F": 16.3}}, "structure": {"cell": {"a": 5.086, "c": 4.561}, "sites": [["Rb", "1a", 0, 0, 0], ["Cd", "1d", "1/3", "2/3", 0.5], ["C", "1f", "2/3", "1/3", 0.5], ["O", "3k", 0.8122, 0.1878, 0.5], ["F", "1c", "1/3", "2/3", 0]], "relaxed_in": "r²SCAN", "starting_structure": "a calculated one from the Materials Cloud three-dimensional crystals database, as copied in the data set Massive Atomic Diversity"}, "ground_state": {"method": "r²SCAN", "program": "our DFT code", "energy_above_hull_meV_per_atom": 43, "magnetic_order": "none"}, "notes_on_the_results": {"notes": ["The basins leave out 2% of the cell, where the density is under 0.001 electrons per bohr³.", "The remaining notes are on the crystal's structure and ground state.", "The crystal lies 43 meV per atom above another structure of this formula, a measured one (COD 4003214) in space group P-6c2."]}, "run_times": {"this_property": ["Our DFT code, r²SCAN single point with Bader charges (7 atoms, 8×8×8 k-mesh): 13 s on 4 vCPUs (AMD EPYC)."]}}